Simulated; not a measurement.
{"property": "binding of a point defect to a dislocation", "host": "GaAs", "host_structure": "zinc-blende", "dislocation": "perfect screw dislocation", "burgers_vector": "1/2⟨110⟩, 4.01 Å long", "line": "⟨110⟩", "form": "glide set, reconstructed with a double period, which in r²SCAN lies 0.04 eV/Å above the lowest form found", "defect": "interstitial Zn", "series": ["Interstitials at the perfect screw dislocation (glide set) in GaAs, by defect", "Interstitial Zn at the dislocations of GaAs, by dislocation"], "definition": "The defect's energy in the perfect crystal less that at its best place found at the core, each over the same cell without it, so that a positive value means attraction. The defect is defined by the atoms added and removed, and may take any shape. The main value has the Fermi level at the middle of each method's own gap, and on each side the charge that HSE06 makes stable there, among those found. The cores' own bands keep their filling.", "cell": "A periodic cell of 576 atoms, 16.0 Å long along the line, has two straight dislocations of opposite sign. Each lies 20 Å from the nearest other, and the cell was strained to cancel its mean stress, except along the line. They were begun undissociated, and the cell is too small for widely split partials. One dislocation takes the defect.", "method": "Plane-wave PAW DFT in our DFT code, at 0 K, with no vibrations or spin–orbit coupling. Every run has a cutoff of 330 eV (the middle of its fade, and below the program's default for many elements), with our DFT code's larger frozen core for As, and Gaussian smearing of 0.01 eV. r²SCAN relaxed the structures, at its own lattice. The values in HSE06 and a dielectric-dependent r²SCAN hybrid (8.6% exact exchange, which is 1/ε∞ in r²SCAN) are single points on those. Each supercell's energy follows our DFT code's search for lower electronic states, magnetic ones included. The reference is a perfect supercell of 576 atoms with the same length along the line. Forces are under 0.02 eV/Å, at the k-point (¼, ¼, ¼). Charged cells have Kumagai and Oba's correction, with r²SCAN's static permittivity (a mean of 13.7), and the two cells are aligned by the potential at the atoms farthest from the cores. A charge counts only where our own test finds its carriers bound to the defect, and not spread through the cell or along a core. A carrier that only a hybrid's own relaxation would trap is missed.", "search": "At the core the learned potential PET-MAD made 96 relaxations, from unlike hollows and other places and from random leaps. At each charge of the main search another learned potential relaxed 76 starts. In 112 more in all, the interstitial had changed places with a near atom. DFT relaxed 22 structures: the lowest of those, and at other charges its own lowest and some with a bond opened. The perfect crystal was searched likewise, with 11 in DFT.", "known_errors": "This kind of calculation missed its small check against measurements. In Si, r²SCAN binds neutral O 44% and neutral B 90% more strongly than measured, and neutral Au 53% more weakly, though measurements average over sites. A weaker check of sites, mostly against images of nitride alloys, passed with 9 of 10: in eight cases in GaN, AlN and diamond (four from one experiment) r²SCAN puts the solute on the observed side of the core, as its size alone would, and in GaN it picks the dislocation that gathers more Al, but not the one that gathers more Mg. Binding energies in other hosts, and the charge levels, are unchecked. In 15 repeats, a cell with 1.8 times the atoms changed r²SCAN's binding by 0.025 eV (3%) on average, and by up to 0.08 eV (20%) for a charged dopant in GaAs. In 5, a longer line changed it by 0.016 eV (1%) on average. In 29 random cases, two searches from different seeds, one twice as wide and neither with exchanges of atoms, gave main values within 0.05 eV in 25. For a vacancy and an interstitial in SiC they differed by 0.6 and 0.7 eV (19 and 66%). In 6 cases the energy at some charge differed by over 0.1 eV, so the other charges and the levels are less sure. On 67 bindings in 14 semiconductors, r²SCAN in VASP differed by 0.024 eV (2%) on average, and at most by 0.18 eV (43%), for Cu in InP. That leaves out five in which VASP ended in another spin state, and those in which it gave no value. In 58 tests of r²SCAN, PBEsol and RPBE on small cells, these settings gave forces within 0.5% of those at 600 eV with the default cores.", "charge": {"at_the_core": 0, "in_the_perfect_crystal": 2}, "binding_energy_eV": {"r²SCAN": 2.21, "HSE06": 2.16, "dielectric-dependent r²SCAN hybrid": 2.32}, "agreement": "All find attraction. They span 0.16 eV, or 7% of their mean size.", "by_charge": {"+2": {"r²SCAN at the core": "leaves holes in a band", "r²SCAN in the perfect crystal": "4 As + 6 Ga at 2.51–2.94 Å, 0.0 μB"}, "+1": {"r²SCAN at the core": "leaves holes in a band", "r²SCAN in the perfect crystal": "4 As + 6 Ga at 2.52–2.93 Å, 1.0 μB"}, "0": {"r²SCAN at the core": "3 As at 2.38–2.48 Å, 0.0 μB", "r²SCAN in the perfect crystal": "4 As + 1 Ga at 2.34–2.58 Å, 0.0 μB", "binding_eV": {"r²SCAN": 2.35, "HSE06": 2.37}}, "−1": {"r²SCAN at the core": "2 As + 4 Ga at 2.47–2.82 Å, 1.0 μB, but not stable while the clean core is neutral, so the core itself may hold these carriers", "r²SCAN in the perfect crystal": "not calculated"}, "−2": {"r²SCAN at the core": "2 As + 4 Ga at 2.44–2.79 Å, 0.0 μB, but not stable while the clean core is neutral, so the core itself may hold these carriers", "r²SCAN in the perfect crystal": "leaves electrons in a band"}}, "charge_levels": {"about": "Transitions between the charges that count, in eV above the perfect crystal's valence edge, so with no shallow, hydrogen-like ones. HSE06 has only the charges that r²SCAN makes stable in or near its gap, at the core or in the crystal. The core's are given only within the window in which the clean core stays neutral, as judged by the clean array's bands and by opening a bond to trap two carriers. Here it's narrowed by a deeper trap, which separate runs found by relaxing a guest's charged form without the guest.", "r²SCAN": {"crystal's_gap": 0.96, "in_the_perfect_crystal": {"+2/0": 0.55}, "window": [0.14, 0.79], "at_the_core": "none found", "binding_eV_with_the_Fermi_level_at_the_window's_ends": [1.53, 2.35]}, "HSE06": {"crystal's_gap": 1.36, "in_the_perfect_crystal": {"+2/0": 0.78}, "window": [0.17, 1.1], "at_the_core": "none found", "binding_eV_with_the_Fermi_level_at_the_window's_ends": [1.14, 2.37]}}, "structures_in_r²SCAN": {"about": "Of the main states. Atoms are given in Å from the guest, with z along the line, and at the core y normal to {111}. The crystal's nearest neighbours are 2.45 Å apart. An interstitial's clean site is the six nearest atoms of the clean cell. A Löwdin charge depends on its basis, and suits only a comparison of the two places.", "clean_core": {"period_ang": 8.02, "in_8.02_ang_of_line": {"rings_of_3_4_5_or_7_atoms": {"5": 4, "7": 8}, "atoms_without_their_four_usual_neighbours": {"As bonded to 1 As and 3 Ga": 2, "Ga bonded to 3 As and 1 Ga": 2}}, "shortest_and_longest_bonds_ang": {"Ga–As": [2.39, 2.62], "As–As": [2.59, 2.59], "Ga–Ga": [2.61, 2.61]}, "least_and_greatest_bond_angle_deg": [91, 127]}, "at_the_core": {"ang_from_the_core's_middle": 0.8, "clean_site's_Voronoi_volume_percent_over_the_crystal's": 5.5, "electron's_potential_energy_at_the_clean_site_over_the_far_atoms'_eV": -0.05, "nearest_atoms": "3 As at 2.38–2.48 Å", "host_atoms_that_moved_over_0.3_bonds": 2, "Lowdin_charge_e": 1.21, "moment_added_to_the_cell_muB": 0.0, "atoms": ["Zn 0.00 0.00 0.00", "As 1.05 -1.27 1.71", "As 0.85 -1.04 -2.04", "As -0.54 2.21 0.97", "Ga -0.72 -0.66 3.12", "Ga -0.65 0.12 -3.48", "As -2.72 -0.85 -2.18", "Ga 1.75 3.08 0.66", "As -2.87 -0.97 2.00", "Ga 3.11 -0.20 -1.97", "Ga -1.74 3.26 -0.83", "Ga 3.18 -0.21 2.09", "As -0.58 2.49 -2.91", "Ga -3.89 -0.03 -0.20", "Ga 0.86 -3.62 1.23", "As 2.98 2.24 -1.44"]}, "in_the_perfect_crystal": {"nearest_atoms": "4 As + 6 Ga at 2.51–2.94 Å", "host_atoms_that_moved_over_0.3_bonds": 0, "Lowdin_charge_e": 1.4, "moment_added_to_the_cell_muB": 0.0, "charge_correction_eV": 0.21, "atoms": ["Zn 0.00 0.00 0.00", "As 2.36 0.84 0.00", "As -1.19 0.84 -2.05", "As 0.00 -2.51 0.00", "As -1.19 0.83 2.05", "Ga 1.19 1.70 -2.07", "Ga 2.40 -1.70 0.00", "Ga 1.19 1.70 2.08", "Ga -1.21 -1.70 -2.07", "Ga -1.21 -1.70 2.08", "Ga -2.41 1.69 0.00"]}}, "run_times": ["r²SCAN relaxation of the host alone in the dipole's cell, with a search for lower electronic states, in our DFT code (576 atoms): 50 s on one H100.", "a search of a defect's sites and shapes, with the learned potential PET-MAD, 2 runs (576 atoms): 324 to 344 s each on 16 vCPUs (Intel Xeon).", "r²SCAN relaxation of the defect in the dipole's cell, with a search for lower electronic states, in our DFT code, 22 runs (577 atoms): 49 to 335 s each on one H100.", "relaxations with a learned potential, and not DFT, 13 runs (577 atoms): 4 to 30 s each on one shared H100.", "r²SCAN relaxation of the host after the guest has left, in the dipole's cell, with a search for lower electronic states, in our DFT code (576 atoms): 57 s on one H100.", "HSE06 single point of the defect in the dipole's cell, with a search for lower electronic states, in our DFT code, 2 runs (577 atoms): 103 s each on one H100.", "HSE06 single point of the host alone in the dipole's cell, with a search for lower electronic states, in our DFT code (576 atoms): 85 s on one H200.", "r²SCAN relaxation of carriers that the clean core traps, in the dipole's cell, with a search for lower electronic states, in our DFT code, 3 runs (576 atoms): 52 to 392 s each on one H200.", "HSE06 single point of carriers that the clean core traps, in the dipole's cell, with a search for lower electronic states, in our DFT code, 2 runs (576 atoms): 87 to 94 s each on one H200.", "r²SCAN relaxation of carriers that the clean core traps, in the dipole's cell, with a search for lower electronic states, in our DFT code (576 atoms): 57 s on one H100.", "dielectric-dependent r²SCAN hybrid single point of the defect in the dipole's cell, with a search for lower electronic states, in our DFT code (577 atoms): 128 s on one H100.", "dielectric-dependent r²SCAN hybrid single point of the host alone in the dipole's cell, with a search for lower electronic states, in our DFT code (576 atoms): 117 s on one H200.", "r²SCAN relaxation of the host alone in the perfect supercell, with a search for lower electronic states, in our DFT code (576 atoms): 41 s on one H100.", "r²SCAN relaxation of the defect in the perfect supercell, with a search for lower electronic states, in our DFT code, 11 runs (577 atoms): 45 to 229 s each on one H100.", "HSE06 single point of the defect in the perfect supercell, with a search for lower electronic states, in our DFT code, 2 runs (577 atoms): 98 to 100 s each on one H100.", "HSE06 single point of the host alone in the perfect supercell, with a search for lower electronic states, in our DFT code (576 atoms): 87 s on one H200.", "dielectric-dependent r²SCAN hybrid single point of the defect in the perfect supercell, with a search for lower electronic states, in our DFT code (577 atoms): 128 s on one H100.", "dielectric-dependent r²SCAN hybrid single point of the host alone in the perfect supercell, with a search for lower electronic states, in our DFT code (576 atoms): 114 s on one H200."]}